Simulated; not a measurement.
{"formula": "LiGdP4O12", "space_group": "C2/c", "property": "band gap and magnetic moments under pressure", "method": {"name": "r²SCAN, from cells of slightly less and more volume with the shape and atoms relaxed, at 0 K", "program": "dft", "known_error": "In our tests of r²SCAN on nine mostly stiff crystals without moments, the gap's dE/d ln V was on average 1.0 eV from the measured one and its dE/dP 7 meV per GPa, though a soft crystal's error per GPa can be many times that, and those tests say nothing of a magnet's slopes."}, "notes": ["The remaining notes are on the crystal's structure and ground state.", "The gap in r²SCAN is typically 20 to 30% too narrow, by our tests.", "r²SCAN can choose the wrong magnetic order, or give one to a crystal that really has none."], "caution": "The crystal's structure or ground state is in some doubt; see the notes after the results.", "values": {"gap_slope_with_pressure_meV_per_GPa": 84.0, "gap_slope_with_log_volume_eV": -4.9, "least_direct_gap_slope_with_log_volume_eV": -4.75, "log_moment_slope_with_log_volume": 0.0, "hydrostatic_bulk_modulus_GPa": 58.3}, "structure": {"cell": {"a": 16.359, "b": 7.04, "c": 9.668, "beta": 126.28}, "sites": [["Li", "4e", 0, 0.2048, 0.25], ["Gd", "4e", 0, 0.7018, 0.25], ["P", "8f", 0.1377, 0.0549, 0.614], ["P", "8f", 0.1471, 0.3464, 0.1973], ["O", "8f", 0.0649, 0.0049, 0.4277], ["O", "8f", 0.0716, 0.41, 0.2269], ["O", "8f", 0.1136, 0.2187, 0.6815], ["O", "8f", 0.1289, 0.3846, 0.03], ["O", "8f", 0.1579, 0.1219, 0.233], ["O", "8f", 0.2445, 0.082, 0.6456]], "relaxed_in": "r²SCAN", "starting_structure": "a calculated one from the Materials Project"}, "ground_state": {"method": "r²SCAN", "program": "dft", "energy_above_hull_meV_per_atom": 0, "band_gap_eV": 5.32, "magnetic_order": "ferromagnetic", "kind_of_order_is_decided_in_this_method": false}, "notes_on_the_results": {"notes": ["With 2% less and more volume (steps of 0.02 in ln V), and the shape and atoms relaxed, in the same magnetic order, the pressure changes by +1.21 and −1.12 GPa, which is a bulk modulus of 58.3 GPa. Each 1% of volume changes a by 0.26%, b by 0.32% and c by 0.48%, and the angles too.", "The r²SCAN gap changes by +94 meV when squeezed and by −102 meV when stretched, so dE/d ln V is −4.90 eV and dE/dP is 84.0 meV per GPa.", "The least direct gap changes by +91 meV when squeezed and by −99 meV when stretched, so its dE/d ln V is −4.75 eV and its dE/dP is 81.6 meV per GPa.", "The integral of the spin density's size, which is 0.39 μB per atom, changes by 0.00% when squeezed and by 0.00% when stretched, so d ln m/d ln V is 0.00. The net moment doesn't change.", "The remaining notes are on the crystal's structure and ground state.", "The magnetic order is undecided, since the lowest states are too close to rank with confidence."]}, "run_times": {"this_property": ["r²SCAN relaxation in a fixed cell, 9 runs (36 atoms, 96 k-points, spin-polarised): from 44 s (4 steps) to 2.1 min (7 steps) on 16 vCPUs (AMD EPYC), summing to 12 min.", "r²SCAN single point with band energies, 3 runs (36 atoms, 96 k-points, bands at 52 k-points, spin-polarised): 39 to 45 s each on 16 vCPUs (AMD EPYC), summing to 2.1 min.", "Together these used 3.9 vCPU-hours."]}}